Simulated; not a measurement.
{"material": "amorphous Si₀.₈Ga₀.₂O₁.₆₃N₀.₁₈ on GaSb", "family": "amorphous insulators on silicon, germanium and other cubic channels", "design": {"channel": "GaSb", "host": "Si", "guest": "Ga", "share": 0.2, "nitrogen": 0.1}, "what": "one cell of amorphous Si₀.₈Ga₀.₂O₁.₆₃N₀.₁₈", "formula": "Ga8N8O68Si34", "method": "Quenched from the melt with the learned potential PET-MAD, which also gave the vibrations, and relaxed with its cell in r²SCAN (our DFT code). The gap with vibrations is from one snapshot, so its difference from the gap at rest is noisy. A gap is at Γ. It passes over one filled level for every 20 anions, and up to as many empty ones that are spread over fewer than ten atoms. The optical permittivity is from r²SCAN in VASP.", "check_against_measurements": {"summary": "This method failed its check, against internal photoemission from one group on 12 channels and photoemission from seven groups on silicon. Between channels, a change in the insulator's conduction edge over the channel's valence edge was 0.68 eV off (root mean square), where 0.5 was allowed and predicting no change gives 0.70. A change of insulator was 0.69 eV off for electrons, against 0.64, and 0.87 for holes, against 0.92. Without silica, both were about twice as far off as predicting no change. Against internal photoemission, the conduction edges of insulators other than silica lay 0.5 eV too low on silicon, on average, and 0.5 eV too high on germanium. Barriers for holes were 0.7 eV too high on average, and Al₂O₃'s and HfO₂'s on silicon 0.9 to 2.3 eV too high. Nine of the alloy channels weren't compared, SiGe among them. The channel's gap, which the barrier for electrons subtracts, is unchecked, as are the density, the permittivity and the bonds.", "properties": {}}, "caveats": ["By our own rule, a cell is partly crystallised if its cations' strongest Bragg peak is over half a perfect crystal's. Glassy ones have 0.15 to 0.4 of it, and some lie between.", "The hybrid's gaps of these glasses can miss those of real films by about 2 eV either way. Silica's is 9.9 eV against a measured 8.9 (Afanas'ev and Stesmans, 2000)."], "quench_ps": 14.1, "partly_crystallised": false, "density_g_cm3": 2.734, "optical_permittivity_zz": 2.409, "gap_ev": {"r2scan": 4.335, "hse06": 5.428, "dielectric_dependent_pbe0": 7.787, "dielectric_dependent_pbe0_with_vibrations": 7.484}, "cations": {"Ga": {"anions_around": 3.875, "median_bond_angstrom": 1.847}, "Si": {"anions_around": 4.0, "median_bond_angstrom": 1.628}}, "largest_force_left_ev_angstrom": 0.019, "structure_from_learned_potential": {"lattice_angstrom": [[11.832, 0.0, 0.0], [0.0, 11.832, 0.0], [0.0, 0.0, 11.832]], "sites_fractional": [["Ga", 0.3859, 0.5987, 0.8699], ["O", 0.9027, 0.9373, 0.4801], ["Si", 0.851, 0.2664, 0.1607], ["O", 0.9524, 0.9991, 0.2787], ["O", 0.0025, 0.1348, 0.4528], ["O", 0.4355, 0.0945, 0.5577], ["O", 0.6552, 0.4151, 0.0357], ["Si", 0.856, 0.1542, 0.9306], ["O", 0.3193, 0.4334, 0.6255], ["Ga", 0.0377, 0.2958, 0.525], ["N", 0.4154, 0.241, 0.7001], ["O", 0.3875, 0.3792, 0.0879], ["O", 0.765, 0.9664, 0.7191], ["N", 0.9089, 0.549, 0.5541], ["Si", 0.6317, 0.2021, 0.268], ["O", 0.1218, 0.0899, 0.8336], ["O", 0.9542, 0.247, 0.911], ["O", 0.5475, 0.597, 0.388], ["O", 0.1116, 0.8027, 0.438], ["O", 0.0371, 0.5967, 0.3738], ["O", 0.2842, 0.2604, 0.4965], ["O", 0.426, 0.5878, 0.017], ["O", 0.2957, 0.6921, 0.4221], ["O", 0.5458, 0.4461, 0.2423], ["O", 0.659, 0.4934, 0.8268], ["Ga", 0.8639, 0.8755, 0.9944], ["Si", 0.6192, 0.3676, 0.1568], ["O", 0.9004, 0.024, 0.9233], ["Ga", 0.4979, 0.8494, 0.7748], ["Si", 0.0484, 0.5455, 0.5015], ["Si", 0.2032, 0.7365, 0.5183], ["O", 0.5461, 0.195, 0.3801], ["Si", 0.5015, 0.1209, 0.6952], ["O", 0.8376, 0.8089, 0.8614], ["O", 0.1626, 0.7133, 0.2415], ["O", 0.4053, 0.4502, 0.8272], ["Si", 0.651, 0.9646, 0.3124], ["Si", 0.7138, 0.6986, 0.113], ["O", 0.362, 0.8012, 0.2325], ["O", 0.6978, 0.5968, 0.6367], ["O", 0.8466, 0.4433, 0.9095], ["Si", 0.1118, 0.1153, 0.701], ["Si", 0.8898, 0.8987, 0.3482], ["O", 0.6365, 0.7943, 0.7564], ["Si", 0.8052, 0.6553, 0.5735], ["O", 0.5656, 0.9797, 0.4199], ["N", 0.5476, 0.2394, 0.1569], ["O", 0.8102, 0.1781, 0.0584], ["Si", 0.5632, 0.887, 0.0825], ["O", 0.7363, 0.4788, 0.415], ["Ga", 0.1074, 0.7714, 0.9935], ["O", 0.946, 0.7844, 0.3014], ["O", 0.1219, 0.8349, 0.8433], ["Ga", 0.0526, 0.9698, 0.8909], ["Si", 0.8225, 0.4338, 0.5152], ["Si", 0.477, 0.0839, 0.4219], ["Si", 0.6859, 0.6001, 0.369], ["Si", 0.2744, 0.4016, 0.5002], ["Si", 0.7664, 0.8319, 0.7487], ["N", 0.3586, 0.5708, 0.235], ["O", 0.7987, 0.8067, 0.1118], ["Si", 0.1381, 0.5461, 0.956], ["Si", 0.9522, 0.3751, 0.9614], ["Si", 0.7254, 0.4936, 0.9461], ["O", 0.0668, 0.2375, 0.663], ["O", 0.3601, 0.0619, 0.3553], ["O", 0.7681, 0.1654, 0.8245], ["O", 0.3743, 0.4423, 0.4127], ["O", 0.7105, 0.6349, 0.2362], ["O", 0.7558, 0.8842, 0.332], ["O", 0.2352, 0.0966, 0.6426], ["N", 0.7307, 0.3067, 0.2327], ["O", 0.4294, 0.9148, 0.0485], ["O", 0.1326, 0.6297, 0.5718], ["O", 0.0435, 0.6363, 0.9961], ["O", 0.8402, 0.1265, 0.6014], ["O", 0.63, 0.1421, 0.6591], ["O", 0.9445, 0.2126, 0.2459], ["Si", 0.6634, 0.4764, 0.6905], ["O", 0.2482, 0.7973, 0.0393], ["O", 0.6176, 0.9748, 0.9928], ["Si", 0.3184, 0.8717, 0.1236], ["Si", 0.9393, 0.049, 0.5476], ["O", 0.2575, 0.9855, 0.1682], ["O", 0.5408, 0.4309, 0.6524], ["O", 0.2185, 0.5145, 0.0619], ["Si", 0.3501, 0.5126, 0.0989], ["O", 0.5706, 0.9243, 0.2127], ["O", 0.4152, 0.1708, 0.9871], ["O", 0.9218, 0.366, 0.0966], ["O", 0.9005, 0.3337, 0.4716], ["O", 0.2168, 0.6076, 0.8575], ["O", 0.7033, 0.0862, 0.2771], ["O", 0.319, 0.1997, 0.188], ["O", 0.7521, 0.6909, 0.4499], ["O", 0.592, 0.755, 0.0773], ["Si", 0.2714, 0.0915, 0.2525], ["Si", 0.2948, 0.6914, 0.2825], ["O", 0.7537, 0.3914, 0.6291], ["N", 0.129, 0.4214, 0.49], ["Si", 0.7527, 0.0999, 0.7043], ["N", 0.4785, 0.0117, 0.7839], ["Si", 0.4217, 0.3912, 0.7083], ["O", 0.07, 0.4311, 0.9243], ["Si", 0.0626, 0.7243, 0.3348], ["Si", 0.0113, 0.1167, 0.3122], ["Si", 0.3271, 0.1843, 0.5997], ["Ga", 0.4868, 0.0476, 0.9386], ["N", 0.3926, 0.7448, 0.8085], ["O", 0.1457, 0.1212, 0.2959], ["O", 0.248, 0.807, 0.6224], ["O", 0.7427, 0.6113, 0.012], ["Ga", 0.2419, 0.7644, 0.7721], ["O", 0.835, 0.7661, 0.6467], ["O", 0.0289, 0.018, 0.6455], ["Si", 0.4565, 0.5127, 0.325], ["Si", 0.4147, 0.2462, 0.1014], ["O", 0.0182, 0.893, 0.0279]]}, "structure_after_r2scan": {"lattice_angstrom": [[11.794, 0.06, 0.261], [0.06, 11.963, -0.026], [0.261, -0.026, 11.686]], "sites_fractional": [["Ga", 0.3849, 0.5981, 0.8664], ["O", 0.9026, 0.9396, 0.4815], ["Si", 0.8551, 0.2664, 0.1622], ["O", 0.9588, 0.0009, 0.2779], ["O", 0.9994, 0.1365, 0.4531], ["O", 0.4347, 0.0947, 0.561], ["O", 0.6641, 0.415, 0.0393], ["Si", 0.858, 0.1554, 0.93], ["O", 0.3126, 0.4303, 0.6321], ["Ga", 0.0339, 0.2986, 0.5277], ["N", 0.4066, 0.2393, 0.7042], ["O", 0.396, 0.3787, 0.0882], ["O", 0.7559, 0.9671, 0.7197], ["N", 0.9026, 0.5508, 0.5521], ["Si", 0.6347, 0.1998, 0.2678], ["O", 0.1208, 0.0875, 0.8329], ["O", 0.9538, 0.2491, 0.9038], ["O", 0.5432, 0.5981, 0.3897], ["O", 0.1089, 0.8012, 0.4372], ["O", 0.0398, 0.5978, 0.3728], ["O", 0.2852, 0.2626, 0.4981], ["O", 0.4283, 0.5883, 0.0125], ["O", 0.2951, 0.6928, 0.4181], ["O", 0.5481, 0.4451, 0.2462], ["O", 0.6559, 0.4885, 0.8292], ["Ga", 0.8601, 0.8808, 0.9932], ["Si", 0.6251, 0.3663, 0.1612], ["O", 0.9024, 0.0261, 0.921], ["Ga", 0.4945, 0.8472, 0.7751], ["Si", 0.0458, 0.5468, 0.5022], ["Si", 0.199, 0.7362, 0.5168], ["O", 0.546, 0.1923, 0.3822], ["Si", 0.4945, 0.1199, 0.6993], ["O", 0.8445, 0.8156, 0.8571], ["O", 0.1667, 0.7133, 0.2362], ["O", 0.3955, 0.4471, 0.8335], ["Si", 0.654, 0.9638, 0.3105], ["Si", 0.7128, 0.6972, 0.1095], ["O", 0.3654, 0.7976, 0.2236], ["O", 0.6877, 0.5959, 0.6383], ["O", 0.8509, 0.4449, 0.9019], ["Si", 0.1069, 0.1146, 0.7001], ["Si", 0.8939, 0.9015, 0.348], ["O", 0.6362, 0.7948, 0.7758], ["Si", 0.7964, 0.6552, 0.573], ["O", 0.566, 0.9788, 0.4215], ["N", 0.5544, 0.2405, 0.1576], ["O", 0.8152, 0.178, 0.0621], ["Si", 0.5696, 0.8847, 0.0811], ["O", 0.7359, 0.4812, 0.4114], ["Ga", 0.1065, 0.7722, 0.9989], ["O", 0.9498, 0.7868, 0.2992], ["O", 0.1201, 0.831, 0.8442], ["Ga", 0.0542, 0.9665, 0.8907], ["Si", 0.8206, 0.4363, 0.5105], ["Si", 0.477, 0.0821, 0.4232], ["Si", 0.6825, 0.6006, 0.3682], ["Si", 0.2712, 0.4021, 0.5051], ["Si", 0.7642, 0.8344, 0.7521], ["N", 0.361, 0.5686, 0.2334], ["O", 0.7944, 0.8055, 0.1095], ["Si", 0.1397, 0.5459, 0.9611], ["Si", 0.9533, 0.3759, 0.9561], ["Si", 0.7277, 0.4931, 0.9435], ["O", 0.062, 0.2363, 0.664], ["O", 0.3612, 0.0626, 0.3578], ["O", 0.7646, 0.1637, 0.8311], ["O", 0.3722, 0.4453, 0.4166], ["O", 0.7091, 0.6336, 0.2332], ["O", 0.7604, 0.8872, 0.3322], ["O", 0.231, 0.0954, 0.6362], ["N", 0.7331, 0.3046, 0.2377], ["O", 0.437, 0.915, 0.0448], ["O", 0.1277, 0.6306, 0.5717], ["O", 0.0473, 0.6366, 0.0108], ["O", 0.8358, 0.1281, 0.6045], ["O", 0.6249, 0.1464, 0.6688], ["O", 0.95, 0.2126, 0.2427], ["Si", 0.6565, 0.4747, 0.6908], ["O", 0.2484, 0.8091, 0.0319], ["O", 0.6294, 0.9714, 0.9915], ["Si", 0.3215, 0.8729, 0.1194], ["Si", 0.9369, 0.0505, 0.5489], ["O", 0.2638, 0.9857, 0.1716], ["O", 0.5352, 0.4276, 0.6559], ["O", 0.2228, 0.5093, 0.0611], ["Si", 0.3544, 0.5097, 0.0962], ["O", 0.5744, 0.923, 0.2125], ["O", 0.4328, 0.1731, 0.9832], ["O", 0.9207, 0.3667, 0.0936], ["O", 0.9025, 0.3376, 0.4659], ["O", 0.2164, 0.6092, 0.859], ["O", 0.7051, 0.0837, 0.2721], ["O", 0.3268, 0.1973, 0.1861], ["O", 0.7447, 0.6907, 0.4495], ["O", 0.5906, 0.7526, 0.0767], ["Si", 0.2767, 0.0925, 0.2537], ["Si", 0.2974, 0.6906, 0.2774], ["O", 0.7497, 0.3924, 0.6258], ["N", 0.1265, 0.4229, 0.4943], ["Si", 0.7466, 0.1001, 0.7098], ["N", 0.475, 0.0081, 0.7852], ["Si", 0.414, 0.3876, 0.713], ["O", 0.0725, 0.434, 0.9243], ["Si", 0.0639, 0.7239, 0.3329], ["Si", 0.0141, 0.1184, 0.3115], ["Si", 0.3233, 0.1857, 0.6013], ["Ga", 0.498, 0.0438, 0.9389], ["N", 0.3924, 0.7381, 0.796], ["O", 0.1494, 0.125, 0.2969], ["O", 0.243, 0.8065, 0.6199], ["O", 0.7441, 0.6117, 0.0055], ["Ga", 0.2409, 0.7599, 0.7692], ["O", 0.8258, 0.7658, 0.6438], ["O", 0.0239, 0.0197, 0.6468], ["Si", 0.4553, 0.5141, 0.3267], ["Si", 0.425, 0.247, 0.0998], ["O", 0.0132, 0.8933, 0.0303]]}, "run_times": ["r²SCAN and HSE06 on the channel's crystal in our DFT code (8 atoms): 64 s on 16 vCPUs (AMD EPYC).", "melt, quench and vibrations of the glass with PET-MAD, 6 runs (118 atoms): 3,017 to 3,439 s each on 4 vCPUs (AMD EPYC).", "r²SCAN relaxation of the glass in our DFT code, 6 runs (118 atoms): 112 to 218 s each on 16 vCPUs (AMD EPYC).", "levels of the glass in our DFT code, once with HSE06 and twice with dielectric-dependent PBE0, 6 runs (118 atoms): 243 to 452 s each on 16 vCPUs (AMD EPYC, Intel Xeon).", "melt and quench of the insulator on the channel with PET-MAD, 10 runs (282 atoms): 706 to 1,821 s each on 16 vCPUs (AMD EPYC, Intel Xeon).", "r²SCAN relaxation of the stack in our DFT code, 10 runs (282 atoms): 394 to 677 s each on 16 vCPUs (AMD EPYC, Intel Xeon)."]}